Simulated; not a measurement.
{"formula": "Eu(SH)Br", "space_group": "P6_3mc", "property": "Mössbauer parameters", "of": {"nucleus": "151Eu"}, "method": {"name": "r²SCAN+rVV10", "program": "dft", "known_error": "In our tests its isomer shifts missed 26 measured ones by 1.3 mm/s on average, of a range of 14."}, "notes": ["The parameters are for atoms at rest. Velocities are for the γ ray of 21.54 keV. The coupling is eQVzz, for the ground level's tabulated quadrupole moment Q of +903 mb (Stone, IAEA, INDC(NDS)-0833, 2021).", "The isomer shift is against EuF₃, from the density at the nucleus by a straight line that is fitted to the measured shifts of 26 sites. It spreads the shifts of Eu(II) about half as widely again as they are measured. For Eu(III) it has held only in oxides and a fluoride. Beside Cl and Br, r²SCAN left that ion partly divalent, and its shift 4 mm/s too low. We haven't compared this nucleus's calculated couplings with measured ones.", "Spin–orbit coupling is left out, which can move the gradients at and beside Eu. In our tests it moved some heavy elements' by next to nothing, and Bi's in Bi₂Se₃ by over half.", "The gradients are those of the magnetic state, whose order, uneven filling of the orbitals or slight distortion can give a site a gradient or an asymmetry that the structure's symmetry forbids.", "The remaining notes are on the crystal's structure and ground state.", "r²SCAN can make the volume of a compound of divalent Eu 5% too small.", "r²SCAN puts europium's filled 4f states too high, so the real gap may be much wider than r²SCAN's.", "r²SCAN+rVV10 can choose the wrong magnetic order, or give one to a crystal that really has none."], "caution": "The crystal's structure or ground state is in some doubt; see the notes after the results.", "values": {"sites": {"Eu": {"isomer_shift_mm_per_s": -12.9, "quadrupole_coupling_mm_per_s": 12.59, "Vzz_1e21_V_per_m2": 10.0, "asymmetry": 0, "Vzz_axis": "along c"}}}, "structure": {"cell": {"a": 4.569, "c": 11.417}, "sites": [["Eu", "2b", "1/3", "2/3", 0], ["H", "2a", 0, 0, 0.2201], ["S", "2a", 0, 0, 0.1025], ["Br", "2b", "1/3", "2/3", 0.3534]], "relaxed_in": "r²SCAN+rVV10", "starting_structure": "a calculated one, made by putting other elements into a structure from the Materials Project or the Crystallography Open Database and relaxing it with the learned potential PET-OMat"}, "ground_state": {"method": "r²SCAN+rVV10", "program": "dft", "energy_above_hull_meV_per_atom": 76, "magnetic_order": "ferromagnetic", "kind_of_order_is_decided_in_this_method": false}, "notes_on_the_results": {"notes": ["No hyperfine field is given, since in our tests at Eu and Gd its contact part was 3 to 8 times the whole measured field.", "The remaining notes are on the crystal's structure and ground state.", "The magnetic order is undecided, since the lowest states are too close to rank with confidence.", "The gap depends on the order: in r²SCAN+rVV10 and on the same k-points, another state, with opposed spins and no net moment, has a gap that is 0.10 eV wider."]}, "run_times": {"this_property": ["r²SCAN+rVV10 single point with electric field gradients (8 atoms, 256 k-points, spin-polarised): 61 s on 4 vCPUs (Intel Xeon)."]}}